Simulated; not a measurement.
{"formula": "K2LiNp2S6", "space_group": "C2/m", "property": "effective masses", "method": {"name": "r²SCAN+rVV10 without spin–orbit coupling or phonons, as the bare bands' conductivity masses, averaged over each edge's carriers at 300 K", "program": "The DFT code and BoltzTraP2 26.3.1"}, "notes": ["A carrier's mass is the harmonic mean over directions.", "The distance to the next band is the least at one k-point, among the states within 0.1 eV of the edge.", "The masses are averaged over magnetic domains.", "The moments are held in their order, which a real crystal may have lost at 300 K. Another order, even of nearly the same energy, can halve or double a heavy mass.", "Values are capped at 50 mₑ. A heavier mass is only rough, and the interpolation's noise can make it far too light.", "In reality an actinide's 5f bands are much changed by spin–orbit coupling and by correlation, which are left out, so the figures for any edge that is made of them are only a rough guide.", "The remaining notes are on the crystal's structure and ground state.", "A partly filled 5f shell has several states in r²SCAN, and a calculation can end in one that is up to 0.1 eV per atom above the lowest, with another gap and another ranking of the magnetic orders.", "The ground state's moments on neptunium are the spins alone, without the orbital moments that spin–orbit coupling brings. The real moments on neptunium, and their order, may be quite different, or they may vanish.", "r²SCAN puts the filled 5f levels of neptunium too high and the empty ones too low, so the real gap may be much wider than r²SCAN's.", "r²SCAN+rVV10 can choose the wrong magnetic order, or give one to a crystal that really has none."], "caution": "Some of these results are doubtful; see the notes after them.", "structure": {"cell": {"a": 6.897, "b": 11.823, "c": 7.586, "beta": 106.3}, "sites": [["K", "4g", 0, 0.158, 0], ["Li", "2c", 0, 0, 0.5], ["Np", "4h", 0, 0.333, 0.5], ["S", "4i", 0.2856, 0, 0.31], ["S", "8j", 0.2338, 0.1758, 0.6968]], "relaxed_in": "r²SCAN+rVV10", "starting_structure": "a calculated one from the Alexandria database"}, "values": {"electron_mass_mₑ": 4.1, "electron_masses_by_direction_mₑ": {"along b": 1.8, "along a": 5.8, "normal to the ab plane": "over 50"}, "electron_density_of_states_mass_mₑ": 5.7, "effective_density_of_conduction_states_at_300_K_per_cm3": 3.4e+20, "distance_to_the_next_conduction_band_of_its_spin_eV": 0.1, "hole_mass_mₑ": 3.3, "hole_masses_by_direction_mₑ": {"along b": 1.6, "at 2° from a": 4.7, "at 2° from the normal to the ab plane": 19}, "hole_density_of_states_mass_mₑ": 4.7, "effective_density_of_valence_states_at_300_K_per_cm3": 2.6e+20, "distance_to_the_next_valence_band_of_its_spin_eV": 0.26}, "ground_state": {"method": "r²SCAN+rVV10", "program": "dft", "energy_above_hull_meV_per_atom": 77, "magnetic_order": "antiferromagnetic"}, "notes_on_the_results": {"notes": ["Electrons: 1.82 mₑ along b, 5.80 along a and 170 normal to the ab plane, with a harmonic mean of 4.12. Their density-of-states mass, with all bands and valleys, is 5.67 mₑ. At the edge's own wavevector, the next band of its spin lies 0.25 eV higher. Among the states within 0.1 eV of the edge, that vertical distance falls to about 0.10 eV.", "The magnetic cell is twice as large as the crystal's primitive cell. That folds the bands, so the next band can be the same one, brought from another wavevector."], "on_the_method": {"known_error": "We have no test on magnets or on bands as narrow as its electrons' and holes', whose masses depend strongly on the functional, and whose real carriers often hop as small polarons."}}, "run_times": {"this_property": ["r²SCAN+rVV10 single point with band energies, 5 runs (22 atoms, 80 k-points, spin-polarised): from 7.6 min to 16 min (both of those: bands at 320 k-points) on 16 vCPUs, summing to 63 min.", "BoltzTraP2, band interpolation and Boltzmann transport (22 atoms, 14 bands, 572 irreducible k-points): 6 s on 4 vCPUs (Intel Xeon).", "Together these used 17 vCPU-hours."]}}